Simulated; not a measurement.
{"formula": "C8H18Cd2Cl4N2O6", "space_group": "P2_1/c", "property": "relaxed structure and formation energy", "method": {"name": "r²SCAN+rVV10", "program": "dft", "known_error": "On molecular and organic crystals with hydrogen in our tests, none with a Hubbard U, it put 14 formation energies 0.1 eV per atom below their measured enthalpies, and made volumes 5% too small, on average. Its competing phases and elements may have used any of our builds. Put on one zero, their energies agreed within 0.13 meV per atom in nine of ten, but about one magnetic run in fifty ended in another state."}, "notes": ["The hull is built from a list of measured and predicted phases of these elements, in the same method. Most of those were relaxed by a learned potential and then loosely by DFT, which in a few left the potential's cell as it was.", "The formation energy leaves out zero-point energy, which matters with so much hydrogen, and in our tests those of compounds rich in N–H bonds lay 0.06 to 0.19 eV per atom below their measured enthalpies.", "An organic compound can lie far above the hull and still keep, since its bonds change only over high barriers.", "The groups are judged by their atoms' distances, and leave out bonds to metals.", "A label such as H1 counts that element's sites, in the structure's order.", "The formation energy is relative to N₂ molecules, H₂ molecules, hcp Cd, graphite, O₂ molecules and Cl₂ molecules.", "Our list of phases has no other structure of this formula, so none was compared.", "The gap in r²SCAN+rVV10 is typically 20 to 30% too narrow, by our tests."], "structure": {"cell": {"a": 8.583, "b": 14.295, "c": 7.196, "beta": 109.87}, "sites": [["N", "4e", 0.1433, 0.0136, 0.179], ["H", "4e", 0.0138, 0.1359, 0.0557], ["H", "4e", 0.0345, 0.5946, 0.7923], ["H", "4e", 0.0862, 0.5093, 0.279], ["H", "4e", 0.141, 0.099, 0.4182], ["H", "4e", 0.2037, 0.1208, 0.0142], ["H", "4e", 0.2271, 0.5323, 0.65], ["H", "4e", 0.3241, 0.1055, 0.3584], ["H", "4e", 0.3704, 0.5631, 0.4172], ["H", "4e", 0.4769, 0.5682, 0.6445], ["Cd", "4e", 0.3592, 0.7464, 0.0287], ["C", "4e", 0.0058, 0.0399, 0.8194], ["C", "4e", 0.0926, 0.0849, 0.0174], ["C", "4e", 0.2302, 0.0579, 0.3752], ["C", "4e", 0.3163, 0.5167, 0.0275], ["O", "4e", 0.3464, 0.003, 0.706], ["O", "4e", 0.3519, 0.5905, 0.9564], ["O", "4e", 0.3701, 0.5864, 0.5465], ["Cl", "4e", 0.1311, 0.7188, 0.1873], ["Cl", "4e", 0.4133, 0.2445, 0.1342]], "relaxed_in": "r²SCAN+rVV10", "before_relaxation": {"source": "a measured one from the Crystallography Open Database", "space_group": "P2_1/c", "cell": {"a": 8.743, "b": 14.346, "c": 7.269, "beta": 110.81}, "sites": [["N", "4e", 0.1408, 0.0128, 0.1807], ["H", "4e", 0.0178, 0.13, 0.048], ["H", "4e", 0.0243, 0.5897, 0.7791], ["H", "4e", 0.0849, 0.5022, 0.2925], ["H", "4e", 0.1432, 0.0895, 0.4203], ["H", "4e", 0.1909, 0.118, 0.0212], ["H", "4e", 0.2132, 0.5286, 0.6562], ["H", "4e", 0.3051, 0.1035, 0.3679], ["H", "4e", 0.3572, 0.5652, 0.4377], ["H", "4e", 0.4583, 0.5695, 0.6325], ["Cd", "4e", 0.3601, 0.7442, 0.0324], ["C", "4e", 0.0082, 0.0405, 0.823], ["C", "4e", 0.0923, 0.0842, 0.0216], ["C", "4e", 0.2248, 0.0569, 0.3776], ["C", "4e", 0.3127, 0.5176, 0.0298], ["O", "4e", 0.3426, 0.002, 0.7045], ["O", "4e", 0.3476, 0.59, 0.9583], ["O", "4e", 0.3675, 0.5877, 0.5496], ["Cl", "4e", 0.1374, 0.7218, 0.1889], ["Cl", "4e", 0.4199, 0.2424, 0.1283]]}}, "values": {"formation_energy_eV_per_atom": -0.679, "energy_above_hull_meV_per_atom": 119, "cohesive_energy_eV_per_atom": 4.14, "band_gap_eV": 4.87, "gap_is_direct": true, "least_direct_gap_eV": 4.87, "density_g_per_cm3": 2.42, "volume_Å3_per_atom": 10.38, "magnetic_order": "none", "covalent_groups_of_non_metals_per_formula_unit": {"C8H14N2O4": 1, "H2O": 2}, "dimensions_of_bonding": 2, "is_polar": false, "nearest_neighbours_Å": {"H–O": 0.98, "N–H": 1.05, "H–C": 1.09, "C–O": 1.25, "Cd–O": 2.28, "H–Cl": 2.46, "Cd–Cl": 2.55}, "neighbours": {"N": "1 H at 1.05 Å and 3 C (2 at 1.49 and 1 at 1.50 Å)", "H1, H2, H3, H4, H5 and H7": "1 C at 1.09 Å", "H6": "1 N at 1.05 Å, facing 1 O at 1.81 Å (N–H···O 163°)", "H8": "1 O at 0.99 Å, facing 1 O at 1.74 Å (O–H···O 165°)", "H9": "1 O at 0.98 Å, facing 1 O at 1.79 Å (O–H···O 164°)", "Cd": "2 O at 2.28 and 2.39 Å and 4 Cl at 2.55 to 2.62 Å [CdO₂Cl₄ octahedron, angles 82 to 99°]", "C1, C2 and C3": "2 H at 1.09 Å (108 to 110° apart), 1 N at 1.49 to 1.50 Å and 1 C at 1.51 to 1.53 Å (N–C–C 110 to 111°)", "C4": "2 O at 1.25 and 1.26 Å (128° apart) and 1 C at 1.53 Å", "O1": "1 C at 1.25 Å", "O2": "1 C at 1.26 Å and 1 Cd at 2.28 Å (C–O–Cd 136°)", "O3": "2 H at 0.98 and 0.99 Å (107° apart) and 1 Cd at 2.39 Å", "Cl1": "2 Cd at 2.61 and 2.62 Å (87° apart)", "Cl2": "1 H at 2.46 Å (bonded to another atom) and 2 Cd at 2.55 and 2.60 Å (Cd–Cl–Cd 89°)"}, "shortest_distances_of_other_pairs_Å": {"Cd–Cd": 3.6}, "lowest_mixture_of_other_formulas": [{"formula": "H2O", "space_group": "R-3", "share_of_atoms": 0.3, "formation_energy_eV_per_atom": -1.067, "structure_is_from": "the Materials Project"}, {"formula": "NH4Cl", "space_group": "P-43m", "share_of_atoms": 0.3, "formation_energy_eV_per_atom": -0.706, "structure_is_from": "the Materials Project"}, {"formula": "Cd(OH)Cl", "space_group": "P6_3mc", "share_of_atoms": 0.2, "formation_energy_eV_per_atom": -1.329, "structure_is_from": "the Materials Project"}, {"formula": "C", "share_of_atoms": 0.2}], "energy_above_that_mixture_meV_per_atom": 119}, "measured": ["Measured at 153 K: a = 8.743 Å, b = 14.346 Å, c = 7.269 Å and β = 110.81° (Xu et al., Acta Crystallographica C, 2013; COD 2019014). The relaxed volume is 2.6% smaller. In the measured cell, the relaxed fractional coordinates put every atom but H within 0.09 Å of its measured place, and every H within 0.23 Å. A measured place of H is often rough, above all where it was found with X-rays, which hardly see H and put it too near the atom that it is bonded to."], "notes_on_the_results": {"notes": ["DFT reaches this structure both by itself and after a learned potential has taken the relaxation's first steps. No distortion of lower symmetry was looked for, except any that an order of spins or orbitals brings, so the crystal may be unstable against one.", "Through its 2 O and 4 Cl, Cd shares edges with 2 Cd. That count leaves out N and C.", "The strongest bonds, judged by their lengths, form layers, and the shortest contact between those is H–O at 1.79 Å. Between atoms other than H it is O–O at 2.75 Å.", "No moments survive from a start with parallel spins.", "The band gap is direct, at Γ."]}, "run_times": {"relaxation_and_ground_state": ["The learned potential PET-MAD, first guess at the structure, which DFT may not use (80 atoms): 35 s on 4 vCPUs (AMD EPYC).", "r²SCAN+rVV10 single point, 2 runs (80 atoms, 12 k-points, spin-polarised): 14 to 21 s each on 16 vCPUs (AMD EPYC).", "r²SCAN+rVV10 relaxation, 4 runs (80 atoms): from 21 s (8 k-points, 6 steps) to 34 s (12 k-points, 10 steps) on 16 vCPUs (AMD EPYC), summing to 1.8 min.", "r²SCAN+rVV10 single point with band energies, 2 runs (80 atoms, 12 k-points): 14 s (bands at 7 k-points) and 54 s (bands at 80 k-points) on 16 vCPUs (AMD EPYC).", "Together these used 59 vCPU-minutes."]}}